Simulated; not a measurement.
{"formula": "Pd2Ge", "space_group": "P-62m", "property": "surface energy and work function", "of": {"face": "(1 1 -2 1)", "terminations": ["Ge, with Pd at 0.08 Å beneath it as cut", "2 Ge, with 2 Pd at 0.26 Å beneath it as cut"]}, "method": {"name": "r²SCAN on a slab", "program": "dft", "known_error": "In our r²SCAN tests, work functions were 0.2 eV too low on average and up to 0.7 (37 faces of 16 crystals), and five elements' mean surface energies within 21% of measurement; compounds' are untested."}, "notes": ["The surface stress is rough: in our test on one face of a metal, it went from 0.8 to 1.9 N/m with the mesh and the thickness.", "The cut breaks 21.4 Pd–Ge (2.47 to 2.70 Å) and 19.7 Pd–Pd (2.87 to 3.08 Å) bonds per nm², for the two new faces together.", "The slab's two sides differ, so its energy and stress are their means, and any pair of numbers is in the order of the terminations.", "The slab is bare and stoichiometric. A learned potential (PET-OMat) chose its cut and starting positions, from which r²SCAN relaxed it, with its middle held. A reconstruction may have been missed, and no other thickness was tried."], "caution": "The crystal's structure or ground state is in some doubt; see the notes after the results.", "values": {"mean_surface_energy_J_per_m2": 1.27, "work_function_eV": [4.77, 4.88], "mean_tensile_surface_stress_averaged_over_directions_N_per_m": 1.8, "outer_atoms_move_out_from_slab_middle_A": [{"Ge": -0.01}, {"Ge": -0.23}]}, "structure": {"cell": {"a": 6.66, "c": 3.526}, "sites": [["Pd", "3f", 0.3935, 0, 0], ["Pd", "3g", 0.7333, 0, 0.5], ["Ge", "1a", 0, 0, 0], ["Ge", "2d", "1/3", "2/3", 0.5]], "relaxed_in": "r²SCAN", "starting_structure": "a calculated one from the Materials Project", "slab": {"atoms": 45, "thickness_A": 12.1, "surface_cell": {"a": 7.54, "b": 7.54, "gamma": 99.9}}}, "ground_state": {"method": "r²SCAN", "program": "dft", "energy_above_hull_meV_per_atom": 0, "magnetic_order": "none"}, "notes_on_the_results": {"notes": ["The remaining notes are on the crystal's structure and ground state.", "Learned potentials relaxed some other structures of this formula and put them higher, and DFT didn't calculate them, so one may still be lower."]}, "run_times": {"this_property": ["The learned potential PET-OMat, first guess at the structure, which DFT may not use (9 atoms): 9 s on 4 vCPUs (Intel Xeon).", "The learned potential PET-OMat, screening and relaxations of candidate slabs, 3 runs (at most 112 atoms): from 24 s (1 face) to 3.5 min (11 faces) on 16 vCPUs (AMD EPYC), summing to 4.8 min.", "r²SCAN relaxation in a fixed cell, 3 runs (cell with vacuum): from 3.1 min (36 atoms, 36 k-points, 4 steps) to 12 min (45 atoms, 25 k-points, 5 steps) on 16 vCPUs, summing to 22 min.", "r²SCAN single point, 3 runs (cell with vacuum): from 46 s (36 atoms, 81 k-points) to 5.7 min (45 atoms, 64 k-points) on 16 vCPUs, summing to 8.6 min.", "r²SCAN single point, 3 runs (9 atoms): from 42 s (1,539 k-points) to 3.0 min (1,728 k-points) on 4 vCPUs (AMD EPYC), summing to 6.3 min.", "Together these used 9.9 vCPU-hours.", "These runs were for 3 cuts of its faces together."]}}